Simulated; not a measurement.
{"formula": "Yb3PbO", "space_group": "Pm-3m", "property": "orbital make-up of the electronic states", "method": {"name": "r²SCAN, with Löwdin's projections of the states", "program": "our DFT code", "known_error": "In our tests on 61 crystals, our DFT code and VASP agreed within 0.05 eV on a centre and 1 point on a share nine times in ten, but another choice of orbitals often changes a share by 10 to 60% of itself, and typically moves a centre by 0.1 eV, or by 0.3 for an early metal's d and 0.7 for a metal's p."}, "notes": ["Our DFT code projects the states on free atoms' orbitals, made orthogonal by Löwdin's method, and our own script averages over energy, so counts and shares are approximate.", "A shell's centre is the mean energy of the middle 80% of its filled states, over all its element's atoms, and its marks are the means around their 10% and 90% points. Its count includes its share of the bonds, so a formally empty shell has one too.", "What a shell has below the lowest energy that is counted, as in the 2s bands of N, O and F, is left out, so its count can be short.", "Energies are from the Fermi level, and states are counted down to −12 eV, or −17 for Pb 6s. A shell may have gaps between its marks, so its centre is a mean and needn't be a level. Weight in a distant band can pull a mark far out, and the centre too.", "Densities of states are of both spins, and are converged to about 5%, except beside narrow peaks and in dips. Those at the Fermi level are averaged over about 0.1 eV, so beside a steep edge they take in its tail.", "The rest of the states lies in shells that aren't named, such as most elements' outer s, or in no orbital, as between the atoms. Most metals' empty p shells aren't projected on, so their neighbours' counts and shares take in part of that weight.", "The d shell of Yb is wide enough to take in part of the neighbours' states, so its weight in the filled states and at the Fermi level can be too high.", "These states are calculated without spin–orbit coupling, which would split Pb 6p and Yb 4f.", "The remaining notes are on the crystal's structure and ground state.", "r²SCAN binds trivalent Yb too weakly, by about 0.6 eV for each Yb atom beyond its usual error, and divalent YbCl₂ by 0.4, in our tests against measurement."], "caution": "Some of these results are doubtful; see the notes after them.", "values": {"filled_shells": {"Yb 5d": {"electrons_per_atom": 1.4, "centre_eV": -3.5, "lower_mark_eV": -8.5, "upper_mark_eV": -0.5}, "Yb 4f": {"electrons_per_atom": 13.8, "centre_eV": -0.28, "lower_mark_eV": -0.4, "upper_mark_eV": -0.2}, "Pb 6s": {"electrons_per_atom": 1.2, "centre_eV": -9.12, "lower_mark_eV": -9.5, "upper_mark_eV": -7.9}, "Pb 6p": {"electrons_per_atom": 2.9, "centre_eV": -2.35, "lower_mark_eV": -3.5, "upper_mark_eV": -1.5}, "O 2p": {"electrons_per_atom": 4.9, "centre_eV": -5.92, "lower_mark_eV": -6.6, "upper_mark_eV": -5.1}}, "states_at_the_fermi_level_per_eV_per_atom": 0.29, "mean_states_per_eV_per_atom_in_ranges_from_the_fermi_level": {"−1.5 to 0 eV": 5.65, "−0.3 to 0 eV": 16.56, "0 to 0.3 eV": 0.11, "0 to 1.5 eV": 0.53}, "shares_at_the_fermi_level_percent": {"Yb 4f": 88, "Yb 5d": 10, "Pb 6p": 1, "O 2p": 1, "the rest": 1}, "states_at_the_fermi_level_per_eV_per_atom_of_its_element": {"Yb 5d": 0.046, "Yb 4f": 0.42, "Pb 6s": 0.002, "Pb 6p": 0.019, "O 2p": 0.01}}, "structure": {"cell": {"a": 4.789}, "sites": [["Yb", "3c", 0, 0.5, 0.5], ["Pb", "1a", 0, 0, 0], ["O", "1b", 0.5, 0.5, 0.5]], "relaxed_in": "r²SCAN", "starting_structure": "a measured one from the Crystallography Open Database"}, "ground_state": {"method": "r²SCAN", "program": "our DFT code", "energy_above_hull_meV_per_atom": 0, "magnetic_order": "none"}, "notes_on_the_results": {"notes": ["Averaged over about 0.1 eV, the curve that gives the ranges' means has 0.572 at its own Fermi level, so the figures at the Fermi level depend much on how the states are smeared and sampled.", "Within 1.5 eV of the Fermi level the density of states, per eV and atom and averaged over about 0.1 eV, is highest (31.66) at −0.30 eV. It stays above half of that from −0.42 to −0.18 eV. Unaveraged, it is under 0.002, as in a gap or a very light band, from about −0.90 to −0.65 eV.", "The remaining notes are on the crystal's structure and ground state.", "r²SCAN puts ytterbium's filled 4f states too high, which often closes a gap. In that functional the crystal's electrons nearly fill whole bands, so the real one may well be a semiconductor.", "Spin–orbit coupling takes the ground state's density of states at the Fermi level from 0.29 to 7.77 per eV per atom. So large a change may come from a sharp peak, and is then unreliable."]}, "run_times": {"this_property": ["Our DFT code, r²SCAN single point with density of states (5 atoms, 8×8×8 k-mesh, 14×14×14 k-mesh for the density of states): 21 s on 4 vCPUs (AMD EPYC)."]}}